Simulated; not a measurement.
{"formula": "Ca3Sn", "space_group": "P6_3/mmc", "property": "orbital make-up of the electronic states", "method": {"name": "r²SCAN, with Löwdin's projections of the states", "program": "our DFT code", "known_error": "In our tests on 61 crystals, our DFT code and VASP agreed within 0.05 eV on a centre and 1 point on a share nine times in ten, but another choice of orbitals often changes a share by 10 to 60% of itself, and typically moves a centre by 0.1 eV, or by 0.3 for an early metal's d and 0.7 for a metal's p."}, "notes": ["Our DFT code projects the states on free atoms' orbitals, made orthogonal by Löwdin's method, and our own script averages over energy, so counts and shares are approximate.", "A shell's centre is the mean energy of the middle 80% of its filled states, over all its element's atoms, and its marks are the means around their 10% and 90% points. Its count includes its share of the bonds, so a formally empty shell has one too.", "Energies are from the Fermi level, and states are counted down to −17 eV. A shell may have gaps between its marks, so its centre is a mean and needn't be a level. Weight in a distant band can pull a mark far out, and the centre too.", "Densities of states are of both spins, and are converged to about 5%, except beside narrow peaks and in dips. Those at the Fermi level are averaged over about 0.1 eV, so beside a steep edge they take in its tail.", "The rest of the states lies in shells that aren't named, such as most elements' outer s, or in no orbital, as between the atoms. Most metals' empty p shells aren't projected on, so their neighbours' counts and shares take in part of that weight.", "The empty d shell of Ca is projected on for the shares, and not for the counts.", "The d shell of Ca is wide enough to take in part of the neighbours' states, so its weight at the Fermi level can be too high.", "These states are calculated without spin–orbit coupling, which would split Sn 5p."], "values": {"filled_shells": {"Sn 5s": {"electrons_per_atom": 1.7, "centre_eV": -7.42, "lower_mark_eV": -7.8, "upper_mark_eV": -5.4}, "Sn 5p": {"electrons_per_atom": 4.5, "centre_eV": -2.02, "lower_mark_eV": -3.3, "upper_mark_eV": -1.1}}, "states_at_the_fermi_level_per_eV_per_atom": 0.28, "mean_states_per_eV_per_atom_in_ranges_from_the_fermi_level": {"−1.5 to 0 eV": 0.51, "−0.3 to 0 eV": 0.25, "0 to 0.3 eV": 0.44, "0 to 1.5 eV": 0.95}, "shares_at_the_fermi_level_percent": {"Ca 3d": 73, "Sn 5p": 4, "the rest": 22}, "states_at_the_fermi_level_per_eV_per_atom_of_its_element": {"Ca 3d": 0.27, "Sn 5s": 0.002, "Sn 5p": 0.048}}, "structure": {"cell": {"a": 7.169, "c": 5.601}, "sites": [["Ca", "6h", 0.8275, 0.655, 0.25], ["Sn", "2c", "1/3", "2/3", 0.25]], "relaxed_in": "r²SCAN", "starting_structure": "a calculated one from the Alexandria database"}, "ground_state": {"method": "r²SCAN", "program": "our DFT code", "energy_above_hull_meV_per_atom": 50, "magnetic_order": "none"}, "notes_on_the_results": {"notes": ["Within 1.5 eV of the Fermi level the density of states, per eV and atom and averaged over about 0.1 eV, is highest (1.69) at +0.80 eV. It stays above half of that from +0.53 to +1.23 eV. Within 1.5 eV of the Fermi level it is lowest (0.087) at −1.20 eV."]}, "run_times": {"this_property": ["Our DFT code, r²SCAN single point with density of states, 2 runs (8 atoms, 252 k-points, 1,452-point k-mesh for the density of states): 10 to 21 s each on 16 vCPUs.", "Of these, the runs added for the analysis of the shells (methods run: r²SCAN) used 5.6 vCPU-minutes.", "Of these, the runs added for the analysis of the Fermi level (methods run: r²SCAN) used 2.7 vCPU-minutes.", "A calculation may also rest on runs that weren't added for it."]}}